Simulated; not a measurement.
{"material": "amorphous SiO₂/largely crystalline HfO₂ with an oxide layer of 50% Gd and 50% P", "family": "dipole layers between amorphous silica and largely crystalline hafnia", "design": {"dopant": "P", "codopant": "Gd", "share": 50}, "added_cations_1e14_per_cm2": {"Gd": 3.63, "P": 3.63}, "method": "Learned potentials made this structure. NEP89 quenched the two films, and PET-MAD relaxed them, and then, with every mass set to 25 u, melted the middle of the stack at 5000 K, held it at 3200 K for 4.5 ps, cooled it to 1400 K in 9 ps and then to 100 K, and relaxed it. r²SCAN in VASP at 420 eV (PAW, Γ point, dipole correction) then relaxed it for up to 12 steps, towards 0.12 eV/Å. Atoms tagged 0 stayed where the potentials put them, and those tagged 2 moved as one body. A threshold shift is the vacuum step of a blank, which is the same stack with a layer of HfO₂, less this stack's. The learned potential is poor for open 4f shells, so it melted Y in place of Gd, and only the DFT relaxation tells the two apart. There Gd is trivalent, with its 4f electrons held in the core, so their levels are left out of the gap. In trials with P alone, no chain of bonds joined the silica to the hafnia in 3 of 16 cells. The shift of such a cell is that of two separate faces with the oxide between them, and not of a bonded gate stack. Our DFT code has no PAW file of Eu, Gd or Yb with 4f in the core, so VASP calculated these cells. The undoped ones are our DFT code's.", "check_against_measurements": "This method missed its check: for six elements, differences between mean shifts were 0.32 V off, where 0.25 was allowed and predicting no change gives 0.44. That supports a large change's direction, and not its size. The other quantities are unchecked. Measured with Gd alone, in other stacks: about −0.35 V from a cap of unknown dose, though +0.11 V without the gate's silicon overlayer (Caraveo-Frescas et al., Applied Physics Letters, 2012). No measured shift was compared for P.", "limits": "There is no silicon channel, gate metal or fixed charge, and the layer was put at the interface by hand. The potentials have no explicit long-range electrostatics. PET-MAD's energies favour large dipoles more than r²SCAN's do, so it probably exaggerates differences between layers. The slab's free faces can set its gap. The melt's height is fixed by an assumed volume for each oxide, which the added thickness mostly repeats.", "note": "This is one small glass. Its step scatters from glass to glass by 0.6 to 1.2 V, depending on the layer, so only the mean of many is a prediction. A state's shares are of its weight inside VASP's PAW spheres, and another division would give other shares.", "zero_of_the_shifts": "The blank only adds HfO₂ to HfO₂, which should shift nothing, yet its vacuum step lies 0.26 ± 0.05 V from that of the stack with no layer, for an unknown cause. So the zero of these shifts is unsure by about that much, and those from the blank were mostly more negative than the measured ones.", "threshold_shift_of_all_cells_V": {"mean": -0.364, "standard_error": 0.089, "cells": 127, "mean_from_the_stack_with_no_layer": -0.092}, "r2SCAN": {"vacuum_step_hafnia_less_silica_eV": 0.176, "slab_gap_eV": 3.845, "highest_filled_state_shares": {"Si": 0.0, "O": 0.95, "Hf": 0.05, "P": 0.0, "Gd": 0.0}, "lowest_empty_state_shares": {"Si": 0.37, "O": 0.55, "Hf": 0.03, "P": 0.01, "Gd": 0.04}, "threshold_shift_V": -1.569, "largest_force_left_eV_per_angstrom": 0.179, "dopants": {"Gd": {"effective_coordination_number": 4.99, "oxygen_bond_angstrom": 2.265, "share_of_its_oxygens_on_Si": 0.06, "share_of_its_oxygens_on_Hf": 0.67}, "P": {"effective_coordination_number": 3.93, "oxygen_bond_angstrom": 1.537, "share_of_its_oxygens_on_Si": 0.31, "share_of_its_oxygens_on_Hf": 0.31}}, "Si_O_Si_bridges": 44, "oxygens_on_one_Si": 8, "O_O_bonds": 0}, "structure_from_the_learned_potentials": {"cell_angstrom": [10.5, 10.5, 30.0], "elements": "Si O O O O O O O O O Si Si O Si O O O O O Si O O Si Si Si O O Si O O O O O Si Si Si Si O O O Si O Si O O Si O Si O O O O O O O Si Si O O Si O Si Si O O Si O O O O O Si Hf Hf O Hf Hf O O O Hf O Hf O O O O O O O O O O O Hf Hf O O O O O O O O O O O Hf O O O Hf O Hf Hf O Hf O O Hf O Hf Hf O O Hf O O Hf O O Hf Hf O Hf O O O Hf O Hf O O Hf O O P O O O P O Gd O Gd P O O O Gd O O O O Gd O O P", "tags": "010010000000111110100001100110100011110101010110101010110010011000011110111212122212222222211122112221121221121212111212122211122111212111121221111111111111111111111111", "positions_angstrom": [[1.001, 0.464, 6.366], [1.204, 9.242, 9.998], [0.733, 9.462, 5.739], [10.414, 1.648, 6.024], [0.504, 9.37, 13.783], [9.079, 9.995, 8.703], [3.467, 5.588, 7.578], [7.79, 6.24, 5.378], [2.524, 7.428, 5.753], [0.857, 7.606, 7.691], [3.625, 1.691, 6.829], [9.263, 5.832, 5.96], [0.819, 2.983, 12.045], [2.015, 9.793, 13.291], [5.979, 2.282, 12.386], [6.103, 4.653, 11.266], [2.902, 9.76, 14.653], [1.061, 4.887, 7.927], [9.642, 0.878, 12.674], [0.24, 6.236, 8.32], [2.949, 3.075, 7.316], [9.174, 3.035, 8.057], [0.988, 7.881, 6.088], [6.898, 5.839, 10.485], [1.971, 5.729, 10.574], [4.939, 6.402, 5.429], [7.831, 2.153, 6.0], [0.426, 1.396, 11.846], [0.492, 6.154, 9.96], [4.55, 7.909, 7.51], [4.611, 1.428, 10.421], [6.599, 3.22, 8.057], [0.977, 0.293, 7.972], [2.572, 4.368, 8.19], [6.969, 3.369, 11.791], [0.165, 10.317, 9.258], [2.688, 8.712, 10.545], [7.379, 9.198, 10.607], [10.41, 6.859, 5.368], [4.3, 0.534, 12.953], [3.802, 6.824, 6.545], [7.801, 2.693, 10.526], [9.294, 2.764, 6.434], [7.921, 4.985, 9.538], [5.089, 1.95, 6.162], [7.331, 8.341, 11.998], [2.683, 4.463, 9.802], [7.906, 3.385, 9.034], [1.728, 0.676, 12.465], [3.947, 0.714, 8.063], [2.67, 8.815, 12.179], [9.305, 6.053, 7.585], [0.113, 1.068, 10.302], [6.349, 5.993, 7.54], [2.828, 7.09, 10.376], [4.516, 1.772, 11.996], [7.565, 9.588, 9.033], [6.233, 4.165, 5.603], [8.548, 8.926, 12.907], [6.339, 5.727, 5.933], [6.504, 0.295, 8.808], [4.844, 0.286, 9.31], [9.531, 10.006, 13.542], [2.498, 0.951, 5.918], [7.126, 8.416, 8.014], [6.422, 2.822, 6.47], [9.533, 4.225, 5.708], [7.642, 6.804, 11.567], [5.832, 6.867, 9.784], [3.366, 2.976, 12.104], [4.03, 9.45, 9.92], [5.906, 7.376, 8.245], [1.897, 3.25, 20.329], [9.684, 7.864, 17.817], [2.001, 5.119, 12.132], [8.845, 7.041, 24.203], [5.215, 8.291, 20.504], [1.842, 8.295, 22.619], [8.731, 1.055, 19.937], [1.845, 0.32, 22.814], [3.594, 9.707, 23.103], [5.344, 8.295, 22.621], [6.382, 7.798, 17.559], [0.097, 5.891, 24.627], [3.594, 3.084, 24.574], [8.844, 5.568, 22.817], [0.094, 8.331, 24.576], [5.343, 3.044, 22.618], [7.09, 3.083, 24.573], [7.094, 8.333, 24.579], [3.596, 0.644, 24.627], [5.826, 6.751, 19.364], [1.16, 5.201, 16.464], [10.169, 9.916, 17.817], [3.595, 4.456, 23.103], [0.094, 9.706, 23.105], [2.11, 3.568, 14.196], [3.24, 1.165, 17.312], [0.095, 3.082, 24.572], [7.093, 0.644, 24.632], [1.845, 3.046, 22.618], [6.894, 9.464, 21.076], [3.696, 4.408, 20.891], [3.595, 5.893, 24.63], [5.485, 6.016, 16.961], [8.844, 8.295, 22.621], [5.346, 0.32, 22.813], [9.713, 1.434, 17.987], [0.919, 7.739, 16.499], [5.343, 5.57, 22.814], [0.517, 2.124, 19.414], [7.094, 9.706, 23.107], [0.189, 9.56, 21.014], [1.846, 7.04, 24.201], [5.295, 2.951, 20.446], [8.12, 8.558, 18.947], [9.005, 3.035, 20.465], [8.843, 0.319, 22.818], [5.698, 1.322, 19.495], [5.345, 1.791, 24.201], [0.345, 7.434, 19.314], [8.844, 1.791, 24.203], [5.344, 7.041, 24.203], [7.093, 5.894, 24.627], [3.351, 1.859, 20.335], [3.98, 0.398, 19.049], [7.177, 3.825, 20.892], [0.095, 0.643, 24.628], [1.846, 1.792, 24.201], [2.317, 9.555, 18.737], [2.53, 4.091, 18.598], [1.805, 8.423, 20.294], [7.093, 4.457, 23.103], [5.237, 9.193, 18.648], [0.095, 4.456, 23.102], [8.789, 3.301, 18.48], [3.421, 7.099, 20.309], [5.958, 8.532, 12.877], [8.754, 9.646, 20.416], [1.847, 5.57, 22.811], [5.047, 9.676, 14.256], [3.59, 8.334, 24.573], [8.844, 3.045, 22.619], [4.005, 5.59, 19.001], [5.556, 4.222, 14.34], [6.54, 0.25, 15.031], [2.1, 3.642, 12.712], [7.77, 9.006, 16.421], [5.27, 8.367, 15.749], [8.163, 6.554, 17.449], [7.081, 4.494, 14.391], [0.094, 4.182, 20.985], [2.114, 3.151, 16.625], [2.865, 6.65, 17.648], [7.226, 4.586, 17.6], [1.924, 6.515, 16.419], [5.363, 4.062, 18.785], [7.822, 3.885, 13.093], [0.608, 1.65, 16.569], [4.962, 6.318, 14.904], [7.198, 6.016, 14.408], [2.784, 6.617, 15.154], [9.03, 0.031, 14.991], [7.922, 0.994, 16.977], [1.692, 10.1, 16.745], [3.669, 9.616, 20.918], [7.706, 3.826, 15.606], [7.767, 10.442, 15.913]]}, "structure_after_r2SCAN": {"cell_angstrom": [10.5, 10.5, 30.0], "elements": "Si O O O O O O O O O Si Si O Si O O O O O Si O O Si Si Si O O Si O O O O O Si Si Si Si O O O Si O Si O O Si O Si O O O O O O O Si Si O O Si O Si Si O O Si O O O O O Si Hf Hf O Hf Hf O O O Hf O Hf O O O O O O O O O O O Hf Hf O O O O O O O O O O O Hf O O O Hf O Hf Hf O Hf O O Hf O Hf Hf O O Hf O O Hf O O Hf Hf O Hf O O O Hf O Hf O O Hf O O P O O O P O Gd O Gd P O O O Gd O O O O Gd O O P", "tags": "010010000000111110100001100110100011110101010110101010110010011000011110111212122212222222211122112221121221121212111212122211122111212111121221111111111111111111111111", "positions_angstrom": [[1.001, 0.464, 6.366], [1.192, 9.255, 9.989], [0.733, 9.462, 5.739], [10.414, 1.648, 6.024], [0.529, 9.417, 13.745], [9.079, 9.995, 8.703], [3.467, 5.588, 7.578], [7.79, 6.24, 5.378], [2.524, 7.428, 5.753], [0.857, 7.606, 7.691], [3.625, 1.691, 6.829], [9.263, 5.832, 5.96], [0.823, 3.009, 12.012], [2.039, 9.819, 13.235], [5.981, 2.286, 12.368], [6.114, 4.649, 11.242], [2.938, 9.771, 14.58], [1.061, 4.887, 7.927], [9.627, 0.859, 12.56], [0.24, 6.236, 8.32], [2.949, 3.075, 7.316], [9.174, 3.035, 8.057], [0.988, 7.881, 6.088], [6.911, 5.836, 10.469], [1.969, 5.744, 10.562], [4.939, 6.402, 5.429], [7.831, 2.153, 6.0], [0.428, 1.426, 11.796], [0.478, 6.153, 9.957], [4.55, 7.909, 7.51], [4.631, 1.462, 10.382], [6.599, 3.22, 8.057], [0.977, 0.293, 7.972], [2.572, 4.368, 8.19], [6.982, 3.364, 11.78], [0.158, 10.331, 9.256], [2.686, 8.723, 10.513], [7.386, 9.204, 10.596], [10.41, 6.859, 5.368], [4.272, 0.535, 12.873], [3.802, 6.824, 6.545], [7.807, 2.686, 10.509], [9.294, 2.764, 6.434], [7.93, 4.984, 9.515], [5.089, 1.95, 6.162], [7.358, 8.33, 11.98], [2.684, 4.475, 9.794], [7.906, 3.385, 9.034], [1.732, 0.694, 12.399], [3.947, 0.714, 8.063], [2.669, 8.817, 12.136], [9.305, 6.053, 7.585], [0.144, 1.127, 10.238], [6.349, 5.993, 7.54], [2.818, 7.101, 10.328], [4.518, 1.794, 11.959], [7.565, 9.588, 9.033], [6.233, 4.165, 5.603], [8.597, 8.892, 12.866], [6.339, 5.727, 5.933], [6.504, 0.295, 8.808], [4.853, 0.294, 9.306], [9.544, 10.018, 13.481], [2.498, 0.951, 5.918], [7.126, 8.416, 8.014], [6.422, 2.822, 6.47], [9.533, 4.225, 5.708], [7.691, 6.812, 11.499], [5.828, 6.856, 9.774], [3.369, 2.999, 12.037], [4.033, 9.457, 9.898], [5.906, 7.376, 8.245], [1.896, 3.252, 20.164], [9.695, 7.86, 17.677], [2.012, 5.133, 12.109], [8.851, 7.051, 23.988], [5.224, 8.307, 20.323], [1.848, 8.305, 22.404], [8.799, 1.06, 19.78], [1.851, 0.33, 22.599], [3.6, 9.717, 22.888], [5.35, 8.305, 22.406], [6.406, 7.814, 17.427], [0.103, 5.901, 24.412], [3.6, 3.094, 24.359], [8.85, 5.578, 22.602], [0.1, 8.341, 24.361], [5.349, 3.054, 22.403], [7.096, 3.093, 24.358], [7.1, 8.343, 24.364], [3.602, 0.654, 24.412], [5.834, 6.761, 19.204], [1.128, 5.21, 16.274], [10.14, 9.901, 17.692], [3.6, 4.466, 22.888], [0.1, 9.716, 22.89], [2.15, 3.565, 14.135], [3.255, 1.165, 17.166], [0.101, 3.092, 24.357], [7.099, 0.654, 24.417], [1.851, 3.056, 22.403], [6.9, 9.487, 20.874], [3.683, 4.429, 20.718], [3.601, 5.903, 24.415], [5.522, 6.053, 16.799], [8.849, 8.305, 22.406], [5.352, 0.33, 22.598], [9.726, 1.427, 17.842], [0.897, 7.733, 16.343], [5.349, 5.58, 22.599], [0.616, 2.118, 19.155], [7.1, 9.716, 22.892], [0.202, 9.584, 20.818], [1.852, 7.05, 23.986], [5.271, 2.964, 20.25], [8.121, 8.547, 18.793], [8.989, 3.039, 20.286], [8.849, 0.329, 22.603], [5.715, 1.358, 19.289], [5.351, 1.801, 23.986], [0.356, 7.429, 19.16], [8.85, 1.801, 23.988], [5.35, 7.051, 23.988], [7.099, 5.904, 24.412], [3.375, 1.887, 20.14], [4.004, 0.407, 18.894], [7.179, 3.853, 20.644], [0.101, 0.653, 24.413], [1.851, 1.802, 23.986], [2.339, 9.561, 18.588], [2.492, 4.174, 18.472], [1.804, 8.449, 20.133], [7.099, 4.467, 22.888], [5.254, 9.208, 18.483], [0.101, 4.466, 22.887], [8.848, 3.28, 18.31], [3.418, 7.14, 20.119], [5.973, 8.534, 12.819], [8.763, 9.643, 20.246], [1.853, 5.58, 22.596], [5.058, 9.697, 14.182], [3.596, 8.344, 24.358], [8.849, 3.055, 22.404], [3.956, 5.619, 18.853], [5.627, 4.216, 14.294], [6.525, 0.299, 14.92], [2.112, 3.656, 12.662], [7.742, 9.052, 16.29], [5.274, 8.399, 15.635], [8.177, 6.581, 17.298], [7.136, 4.541, 14.319], [0.094, 4.158, 20.787], [2.075, 3.135, 16.556], [2.874, 6.629, 17.419], [7.229, 4.606, 17.57], [1.893, 6.512, 16.224], [5.279, 4.084, 18.608], [7.875, 3.887, 13.035], [0.576, 1.611, 16.383], [4.936, 6.335, 14.766], [7.206, 6.057, 14.214], [2.718, 6.645, 14.942], [9.01, 0.083, 14.891], [7.903, 1.033, 16.866], [1.683, 10.096, 16.602], [3.689, 9.638, 20.734], [7.805, 3.946, 15.532], [7.748, 10.488, 15.805]]}, "run_times": ["melt and quench of 2 cells with the learned potential PET-MAD, 64 runs (168 atoms): 2,026 to 5,715 s each on 4 vCPUs (AMD EPYC, Intel Xeon).", "r²SCAN relaxation in VASP, 127 runs (168 atoms): 1,042 to 12,945 s each on 16 vCPUs (AMD EPYC, Intel Xeon).", "HSE06 single point in VASP, 4 runs (168 atoms): 2,112 to 3,821 s each on 16 vCPUs (AMD EPYC)."]}